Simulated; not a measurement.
{"formula": "Mg2Pt3Ge", "space_group": "P6_3/mmc", "property": "optical response and colour of a metal", "method": {"name": "r²SCAN", "program": "dft", "known_error": "In our tests on 21 metals, its reflectance near 633 nm missed the measured one by 4 percentage points in the median, but by 19 to 28 in copper, TiN and AuAl₂, and in an earlier test by 38 in VN."}, "notes": ["The spectrum is that of independent particles, without local fields or spin–orbit coupling. The free electrons' damping isn't calculated, but taken as 0.1 eV. The transitions between bands are smeared by 0.1 eV, and their lifetimes, which would smooth peaks and dips, are left out.", "A reflectance is a flat surface's at normal incidence, and the colour is that of its mirror reflection in daylight. They and ε are means over polarisations. The film is free-standing and has that mean ε, and the sunlight is AM1.5G. The sphere is far smaller than the wavelength, and a value for a range is a mean over photon energy.", "The lowest plasmon is taken as the first energy at which ε₁ rises through zero with an ε₂ under 2, or under 5 if that zero is sharp. The strongest peak of energy loss can lie far higher. Over 8 eV ε₁ often grazes zero, so the plasmon can be many eV wide, and another zero could have counted. Its energy hasn't been tested against measurement."], "values": {"unscreened_plasma_energy_of_free_electrons_eV": 4.21, "least_unscreened_plasma_energy_over_polarisations_eV": 3.36, "polarisation_of_plasmon_and_onset": "along c", "lowest_plasmon_eV": 16.18, "interband_onset_eV": null, "reflectance_percent": {"450 nm": 44, "550 nm": 60, "633 nm": 58, "650 nm": 58}, "permittivity_at_633_nm": {"ε1": -3.0, "ε2": 19}, "interband_ε2": {"0.5 eV": 41, "0.75 eV": 34, "1 eV": 34, "1.25 eV": 31, "1.5 eV": 32, "2 eV": 18, "3 eV": 11, "5 eV": 6.6}, "plasmonic_quality_−ε1/ε2_at_633_nm": 0.16, "colour_CIELAB": {"L*": 81, "a*": -5, "b*": 13, "C*": 14}, "sunlight_absorbed_by_an_opaque_piece_percent": 41, "daylight_through_a_10_nm_film_percent": 26, "width_of_hyperbolic_range_eV": 0.0, "absorption_of_a_small_sphere_in_water_um2_per_um3": {"400 to 700 nm": 19, "700 to 1350 nm": 4.5}, "mean_interband_ε2_from_800_to_2500_nm": 34}, "structure": {"cell": {"a": 5.422, "c": 7.79}, "sites": [["Mg", "4f", "1/3", "2/3", 0.0643], ["Pt", "6h", 0.8287, 0.6574, 0.25], ["Ge", "2a", 0, 0, 0]], "relaxed_in": "r²SCAN", "starting_structure": "a calculated one from the Alexandria database"}, "ground_state": {"method": "r²SCAN", "program": "dft", "energy_above_hull_meV_per_atom": 36, "magnetic_order": "none"}, "notes_on_the_results": {"notes": ["The free electrons' plasma energy is 4.21 eV (3.4 across c and 5.5 along c). The plasmon is given for light polarised along c, where the crystal conducts best. That polarisation's ε₁ first rises through zero at 2.77 eV, but with an ε₂ of 11 that is too damped to count as a plasmon. The lowest zero that is sharp, or has little loss, is the plasmon at 16.18 eV.", "For light polarised along c, the ε₂ of the transitions between bands is already over 1 at 0.3 eV, the lowest energy that is looked at, so no onset is given. A clear window, in which it stays under 1 just above the plasmon, is looked for only where the plasmon lies under 5 eV.", "At 633 nm, by axis, ε is 1.7 + 20i across c and −12 + 15i along c. Depending on the polarisation, it reflects 53% across c and 69% along c, a contrast of 16 points.", "The absorption of a small sphere of it in water has no strong, clear peak between 0.5 and 5 eV, but rises to 67 μm² per μm³ by 5 eV. The sphere's plasmon needs ε₁ near −3.5 and a small ε₂.", "From 3.16 eV to 4.44 eV, ε₁ is negative for one polarisation and positive for another, and that is the widest of several such stretches. But to count as hyperbolic it has to be larger in size than ε₂ in both, and no such range is 0.05 eV wide. Within that stretch it comes nearest at 3.76 eV, where ε is 1.3 + 9.3i across c and −4.7 + 12i along c."]}, "run_times": {"this_property": ["r²SCAN single point with independent-particle optics (12 atoms, 384 k-points, 179 bands, k·p interpolation between the k-points): 1.8 min on 4 vCPUs (AMD EPYC)."]}}